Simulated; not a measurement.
{"formula": "HfPd", "space_group": "Pm-3m", "property": "surface energy and work function", "of": {"face": "(1 0 0)", "terminations": ["Hf, with Pd at 1.65 Å beneath it as cut", "Pd, with Hf at 1.65 Å beneath it as cut"]}, "method": {"name": "r²SCAN on a slab", "program": "dft", "known_error": "In our r²SCAN tests, work functions were 0.2 eV too low on average and up to 0.7 (37 faces of 16 crystals), and five elements' mean surface energies within 21% of measurement; compounds' are untested."}, "notes": ["The surface stress is rough: in our test on one face of a metal, it went from 0.8 to 1.9 N/m with the mesh and the thickness.", "The cut breaks 36.5 Hf–Pd (2.87 Å), 9.1 Hf–Hf (3.31 Å) and 9.1 Pd–Pd (3.31 Å) bonds per nm², for the two new faces together.", "The slab's two sides differ, so its energy and stress are their means, and any pair of numbers is in the order of the terminations.", "The slab is bare and stoichiometric. A learned potential (PET-OMat) chose its cut and starting positions, from which r²SCAN relaxed it, with its middle held. A reconstruction may have been missed, and no other thickness was tried.", "The values leave out spin–orbit coupling."], "structure": {"cell": {"a": 3.309}, "sites": [["Hf", "1a", 0, 0, 0], ["Pd", "1b", 0.5, 0.5, 0.5]], "relaxed_in": "r²SCAN", "starting_structure": "a calculated one from the Open Quantum Materials Database", "slab": {"atoms": 10, "thickness_A": 16.5, "surface_cell": {"a": 3.31, "b": 3.31, "gamma": 90.0}}}, "values": {"mean_surface_energy_J_per_m2": 2.0, "work_function_eV": [4.21, 4.49], "mean_tensile_surface_stress_averaged_over_directions_N_per_m": 0.9, "outer_atoms_move_out_from_slab_middle_A": [{"Hf": -0.15}, {"Pd": -0.17}]}, "ground_state": {"method": "r²SCAN", "program": "dft", "energy_above_hull_meV_per_atom": 87, "magnetic_order": "none"}, "notes_on_the_results": {"notes": ["Another cut of this face gives 1.77 J/m².", "The remaining notes are on the crystal's structure and ground state.", "The crystal lies 87 meV per atom above another structure of this formula, one built by analogy in space group Cmcm."]}, "run_times": {"this_property": ["The learned potential PET-OMat, first guess at the structure, which DFT may not use (2 atoms): 9 s on 4 vCPUs (AMD EPYC).", "The learned potential PET-OMat, screening and relaxations of candidate slabs, 3 runs (at most 112 atoms): from 38 s (1 face) to 3.3 min (7 faces) on 16 vCPUs (AMD EPYC), summing to 4.7 min.", "r²SCAN relaxation in a fixed cell, 5 runs (cell with vacuum): from 15 s (10 atoms, 121 k-points, 4 steps) to 67 s (32 atoms, 40 k-points, 5 steps) on 16 vCPUs (AMD EPYC), summing to 3.0 min.", "r²SCAN single point, 4 runs (cell with vacuum): from 25 s (20 atoms, 144 k-points) to 82 s (32 atoms, 84 k-points) on 16 vCPUs, summing to 3.5 min.", "r²SCAN single point, 6 runs: from 12 s (2 atoms, 5,780 k-points) to 71 s (4 atoms, 2,856 k-points) on 4 vCPUs (AMD EPYC), summing to 3.6 min.", "Together these used 3.2 vCPU-hours.", "These runs were for 5 cuts of its faces together."]}}